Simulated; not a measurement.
{"formula": "Y3MnPt12", "space_group": "P4/mmm", "property": "magnetic ground state among collinear orders", "method": {"name": "r²SCAN", "program": "dft", "known_error": "On metals of V to Ni other than oxides and halides in our tests, it told rightly whether a magnet has a net moment or is an antiferromagnet in 82 of 96, made strong magnets' net moments 14% too large on average, and gave moments to 13 of 22 that have no magnetic order. Its competing phases and elements may have used any of our builds. Put on one zero, their energies agreed within 0.13 meV per atom in nine of ten, but about one magnetic run in fifty ended in another state."}, "notes": ["The moments are spins alone, and a site's is that within a sphere whose radius is about 0.4 of its atom's shortest bond.", "A label such as Pt5 counts that element's sites, in the structure's order.", "The values with spin–orbit coupling rest on a further run, with no atom moved and the spins started along c. All the others leave it out.", "Plain r²SCAN's moments in the antiferromagnetic metals that we tested were about right where the measured ones are large, but 1 to 2 μB too high where those are about 2 μB or less. Plain r²SCAN also gives moments, small or large, to many metals that have no magnetic order."], "caution": "Some of these results are doubtful; see the notes after them.", "structure": {"cell": {"a": 4.058, "c": 16.182}, "sites": [["Y", "1a", 0, 0, 0], ["Y", "2g", 0, 0, 0.2557], ["Mn", "1b", 0, 0, 0.5], ["Pt", "1c", 0.5, 0.5, 0], ["Pt", "1d", 0.5, 0.5, 0.5], ["Pt", "2h", 0.5, 0.5, 0.2562], ["Pt", "4i", 0, 0.5, 0.128], ["Pt", "4i", 0, 0.5, 0.3849]], "relaxed_in": "r²SCAN", "starting_structure": "a calculated one from the Alexandria database"}, "values": {"magnetic_order": "antiferromagnetic", "kind_of_order_is_decided_in_this_method": true, "net_moment_μB_per_formula_unit": 0.0, "site_moments_μB": {"Mn": [4.18, -4.18], "Pt5": [0.07, -0.07, 0.0]}, "with_spin_orbit": {"sizes_of_spin_moments_μB": {"Mn": 4.17}}, "without_it_on_the_same_k_points": {"sizes_of_spin_moments_μB": {"Mn": 4.18}}, "list_of_orders": [{"order": "the ground state's order (spins opposed in half of the Mn–Mn pairs at 4.05 Å and all at 16.21 Å)", "energy_meV_per_magnetic_atom": -12.2}, {"order": "spins opposed in half of the Mn–Mn pairs at 4.05 Å and none at 16.21 Å", "energy_meV_per_magnetic_atom": -11.0}, {"order": "spins opposed in none of the Mn–Mn pairs at 4.05 Å and all at 16.21 Å", "energy_meV_per_magnetic_atom": -3.1}, {"order": "parallel spins", "energy_meV_per_magnetic_atom": 0}, {"order": "spins opposed in all of the Mn–Mn pairs at 4.05 Å and all at 16.21 Å", "energy_meV_per_magnetic_atom": 53}]}, "ground_state": {"method": "r²SCAN", "program": "dft", "energy_above_hull_meV_per_atom": 16}, "notes_on_the_results": {"notes": ["By their coarse meshes of k-points, the list's energies can be several meV off.", "Spins are opposed in half of the Mn–Mn pairs at 4.06 Å and in all at 5.74 Å. The spins form alternating (101) layers, 3.9 Å apart.", "This is the lowest state found from six collinear starts. The list's distances and energies, per Mn, are from rougher runs with fewer k-points, on the structure relaxed from parallel spins. With the two compared states relaxed and with the full k-points, this state lies 7.2 meV per Mn below parallel spins. The list leaves out further states, from +56 up."]}}